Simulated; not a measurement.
{"formula": "SrGeTeO6", "space_group": "P312", "property": "phonon spectrum", "method": {"name": "harmonic phonons by finite displacements in r²SCAN", "program": "The DFT code for the forces and phonopy 4.13 for the interpolation, with our own scripts for the force constants and sums", "known_error": "In our tests of r²SCAN on insulators without moments, the highest optical frequency at Γ, without any longitudinal shift, was typically 1.3% from the measured one (91 crystals) and the entropy at 298 K 1.2% (62), with nine in ten within about 6 and 4%, but one soft polar mode was 30% too low."}, "notes": ["The force constants are from frozen waves at 4 distinct wavevectors, on a superlattice that is at least 10 Å across.", "The LO–TO splitting is from Born charges and ε∞ found by perturbation theory with r²SCAN.", "The optical frequencies at Γ are without the shift of the longitudinal modes.", "The sums over the modes are given whether or not the crystal survives to each temperature, and leave out anharmonicity and thermal expansion.", "An instability between the calculated wavevectors could be missed, as could a weak one to a uniform strain.", "The Debye temperature is that of a Debye spectrum with the same mean frequency, and can lie far from the usual one, which rests on the sound waves.", "The dispersion's lines are in the reciprocal axes of the conventional cell, and run from Γ up to the wave that doubles the primitive cell. A point with * is interpolated, which is least sure for the lowest branches, and can make a real mode imaginary. At ζ = 0 the longitudinal modes have their shift for that direction.", "The values leave out spin–orbit coupling.", "The remaining notes are on the crystal's structure and ground state.", "The gap in r²SCAN is typically 20 to 30% too narrow, by our tests."], "structure": {"cell": {"a": 5.079, "c": 5.442}, "sites": [["Sr", "1a", 0, 0, 0], ["Ge", "1d", "1/3", "2/3", 0.5], ["Te", "1f", "2/3", "1/3", 0.5], ["O", "6l", 0.004, 0.3823, 0.6977]], "relaxed_in": "r²SCAN", "starting_structure": "a measured one from the Crystallography Open Database"}, "values": {"has_imaginary_modes": false, "highest_frequency_cm-1": 740, "optical_frequencies_at_gamma_cm-1": [126, 126, 153, 176, 234, 234, 298, 321, 321, 326, 352, 352, 459, 459, 527, 527, 569, 598, 598, 659, 662, 712, 712, 715], "highest_longitudinal_frequency_at_gamma_cm-1": 740, "frequencies_at_zone_boundary_cm-1": {"L": [61, 85, 114, 138, 138, 162, 218, 234, 241, 273, 281, 290, 303, 379, 398, 470, 503, 525, 564, 603, 611, 626, 666, 671, 705, 719, 722], "A": [66, 66, 105, 109, 109, 180, 194, 223, 223, 299, 316, 327, 327, 352, 352, 458, 458, 532, 532, 602, 604, 604, 657, 707, 707, 715, 740], "M": [73, 86, 115, 127, 140, 158, 224, 235, 247, 279, 281, 285, 306, 374, 391, 479, 499, 525, 541, 617, 621, 638, 647, 674, 709, 719, 728]}, "dispersion_cm-1": {"(ζ, 0, 0)": {"ζ = 0": [0, 0, 0, 126, 141, 153, 176, 234, 234, 298, 321, 326, 349, 352, 371, 459, 471, 527, 569, 598, 598, 659, 662, 669, 712, 715, 739], "ζ = 1/4*": [46, 70, 109, 117, 145, 148, 175, 234, 239, 287, 306, 317, 328, 364, 380, 476, 480, 521, 559, 606, 607, 650, 656, 672, 711, 716, 735], "ζ = 1/2": [73, 86, 115, 127, 140, 158, 224, 235, 247, 279, 281, 285, 306, 374, 391, 479, 499, 525, 541, 617, 621, 638, 647, 674, 709, 719, 728]}, "(ζ, ζ, 0)": {"ζ = 0": [0, 0, 0, 126, 141, 153, 176, 234, 234, 298, 321, 326, 349, 352, 371, 459, 471, 527, 569, 598, 598, 659, 662, 669, 712, 715, 739], "ζ = 1/3*": [95, 96, 128, 135, 147, 148, 217, 225, 236, 266, 277, 324, 324, 332, 396, 481, 517, 523, 528, 613, 629, 640, 644, 675, 715, 717, 720], "ζ = 1/2": [73, 86, 115, 127, 140, 158, 224, 235, 247, 279, 281, 285, 306, 374, 391, 479, 499, 525, 541, 617, 621, 638, 647, 674, 709, 719, 728]}, "(0, 0, ζ)": {"ζ = 0": [0, 0, 0, 126, 126, 176, 199, 234, 234, 301, 321, 321, 326, 352, 352, 459, 459, 527, 527, 598, 598, 599, 659, 712, 712, 715, 740], "ζ = 1/4*": [42, 44, 71, 119, 120, 178, 198, 228, 229, 299, 322, 323, 325, 352, 353, 457, 460, 528, 531, 600, 601, 602, 658, 709, 711, 715, 740], "ζ = 1/2": [66, 66, 105, 109, 109, 180, 194, 223, 223, 299, 316, 327, 327, 352, 352, 458, 458, 532, 532, 602, 604, 604, 657, 707, 707, 715, 740]}}, "density_of_states": {"bin_width_cm-1": 40, "percent_of_modes": [0, 4, 8, 8, 5, 7, 5, 9, 5, 5, 0, 4, 4, 5, 2, 10, 7, 8, 4]}, "mean_frequency_cm-1": 396, "mean_frequency_by_element_cm-1": {"Sr": 130, "Ge": 281, "Te": 261, "O": 481}, "debye_temperature_of_the_mean_frequency_K": 759, "widest_gap_cm-1": 50, "branch_groups": [{"branches": 15, "range_cm-1": [0, 407], "kinetic_energy_percent": {"O": 46, "Sr": 20, "Ge": 17, "Te": 17}}, {"branches": 12, "range_cm-1": [457, 740], "kinetic_energy_percent": {"O": 92}}], "zero_point_energy_meV_per_atom": 73.6, "vibrational_free_energy_meV_per_atom": {"50 K": 73, "100 K": 72, "200 K": 64, "298 K": 48, "600 K": -33, "1000 K": -194}, "vibrational_entropy_J_per_K_mol_atoms": {"50 K": 1.3, "100 K": 4.5, "200 K": 11.6, "298 K": 18.0, "600 K": 32.5, "1000 K": 44.5}, "isochoric_heat_capacity_J_per_K_mol_atoms": {"50 K": 2.8, "100 K": 7.1, "200 K": 13.8, "298 K": 18.1, "600 K": 22.7, "1000 K": 24.1}, "isochoric_specific_heat_at_298_K_J_per_g_K": 0.423, "mean_on_site_force_constant_N_per_m": {"Sr": 103, "Ge": 435, "Te": 781, "O": 253}, "rms_displacement_along_one_axis_at_298_K_Å": {"Sr": 0.085, "Ge": 0.067, "Te": 0.063, "O": 0.084}, "rms_displacement_along_one_axis_at_0_K_Å": {"Sr": 0.041, "Ge": 0.035, "Te": 0.029, "O": 0.054}, "rms_displacement_by_axis_at_298_K_Å": {"Sr": {"c": 0.073, "perpendicular to c": 0.091}, "Ge": {"c": 0.079, "perpendicular to c": 0.061}, "Te": {"c": 0.073, "perpendicular to c": 0.057}, "O": {"c": 0.088, "perpendicular to c": 0.081}}}, "ground_state": {"method": "r²SCAN", "program": "dft", "energy_above_hull_meV_per_atom": 0, "magnetic_order": "none"}, "notes_on_the_results": {"notes": ["The zone's boundary is listed only where a wave doubles the cell. The softest mode there has 48% of its kinetic energy on Sr, 23% on Te, 18% on O and 12% on Ge, and moves the atoms mostly perpendicular to c. Sr moves furthest."]}, "run_times": {"this_property": ["r²SCAN single point, 47 runs: from 10 s (9 atoms, 96 k-points) to 32 s (18 atoms, 48 k-points) on 4 vCPUs (AMD EPYC), summing to 14 min.", "r²SCAN DFPT permittivity and Born charges with their ground state (9 atoms, 81 k-points, further k-points of its own for the field's response): 16 s on 4 vCPUs (AMD EPYC).", "phonopy, phonon spectrum and thermal properties from given force constants (9 atoms): 4 s on 4 vCPUs (AMD EPYC).", "phonopy, phonon density of states from given force constants (9 atoms): 3 s on 4 vCPUs (AMD EPYC).", "phonopy, phonon dispersion from given force constants (9 atoms): 2 s on 4 vCPUs (AMD EPYC).", "Together these used 59 vCPU-minutes."]}}